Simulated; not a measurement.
{"fragment": "C2H2", "formula": "C2H2", "face": "NbSi₂(10-12)", "about": "Part of a network of reactions for the thermal atomic layer deposition of NbSi2 on itself. The slab was cut from the crystal at rev-vdW-DF2's lattice (a = 4.810, c = 6.607 Å), and is 7.6 Å thick, with its lowest 52% of atoms held and Si outermost. In rev-vdW-DF2 it had the lowest surface energy, by only 1 to 3%, of 24 endings of 6 low-index faces that aren't polar, each in its smallest cell, at chemical potentials midway between those of the film's equilibria with its two neighbouring solids. In rev-vdW-DF2's tests of this slab with Cl, CO and an adatom, a finer k-mesh than the energies' moved an energy of adsorption by up to 0.006 eV (0.5%), a wider cell (where the site was the same) by 0.01 eV (1.0%), and more held layers by 0.03 eV (2.5%), where the percentages are of those energies' mean size.", "method": "Plane-wave PAW DFT. rev-vdW-DF2 made the structures and vibrations, from starts that learned potentials proposed, and r²SCAN+rVV10, optB88-vdW and RPBE are single points on those structures. optB88-vdW is close kin to rev-vdW-DF2, so their agreement shows little, and RPBE has no dispersion, so it binds large fragments too weakly. A star marks what is adsorbed. Each fragment is alone in its cell on a clean face, where a film that grows is crowded and rough. Energies are electronic, with no zero-point energy unless they say so. The slab is Nb27Si60, with its lowest 45 atoms held, in a cell of 1.53 nm² by 22.5 Å, with a dipole correction. Its k-mesh is 2×2 shifted for structures and 3×3 shifted for energies, which are extrapolated from a Gaussian smearing of 0.2 eV. Each energy had a search for lower electronic states. rev-vdW-DF2's also tested for a magnet, and the other methods have spin only where it found one. Free molecules and solids were relaxed in rev-vdW-DF2 too, in cells and meshes of their own, and each method has one cutoff for them and the slab. Atoms count as bonded within 1.22 times the sum of their covalent radii plus 0.1 Å, and hollows of different stacking aren't told apart. Wavenumbers are with the slab held still, so by the reduced mass the stretch of a bond to one of its atoms is too low, by up to about half where that atom is much the lighter.", "search": "The learned potential PET-MAD relaxed 40 starts, which were made by docking it at random sites. It then tried 16 changes to the lowest. Another learned potential relaxed 96 more starts. DFT relaxed 4 of the proposed structures.", "known_errors": ["Against 9 binding energies of H, O and small molecules on Ru, Rh and Ir, derived from measurements, the mean absolute error was 0.33 eV (29% of the mean size) in rev-vdW-DF2, 0.49 (43%) in r²SCAN+rVV10, 0.33 (29%) in optB88-vdW and 0.29 (25%) in RPBE. In rev-vdW-DF2, all of them were too strong. RPBE's error is mostly that of NH₃ and two alkanes, which it binds too weakly or not at all. In rev-vdW-DF2, 7 differences between them of over 0.2 eV (0.61 on average) were 25% off, and 100% had the right sign. So rev-vdW-DF2 missed our pass mark (0.2 eV and 25%, with differences under 50% off and 85% right in sign). Trends between faces are barely tested. No measured case had a halogen, a precursor or a large ligand, or was on Mo or a compound.", "A random 75 early fragments were searched again, about three times as hard and from another seed. In rev-vdW-DF2 that found a state over 0.1 eV lower (3% of a mean formation energy) in 6 of them, by at most 0.8 eV. The larger ones among them had had about 50 to 65 starts on PET-MAD, where later ones have 112."], "adsorption_energy_eV": {"reaction": "C2H2(g) → C2H2*", "rev-vdW-DF2": -2.67, "r²SCAN+rVV10": -2.96, "optB88-vdW": -2.61, "RPBE": -2.07, "range": "0.89 eV, 35% of their mean size (0.35 eV without RPBE)", "signs": "agree"}, "formation_energy_eV": {"reaction": "2 CH4(g) → C2H2* + 3 H2(g)", "rev-vdW-DF2": 1.83, "r²SCAN+rVV10": 1.95, "optB88-vdW": 1.82, "RPBE": 2.46, "range": "0.64 eV, 32% of their mean size (0.13 eV without RPBE)", "signs": "agree"}, "desorption": {"about": "Whole, by detailed balance with an ideal gas, assuming that every collision sticks with no barrier, on 15 sites a nm². It may react sooner. The adsorbate's atoms vibrate harmonically on a rigid slab, with imaginary modes and those under 50 cm⁻¹ raised to that, which understates the entropy of what is loosely bound.", "°C": [200, 300, 400], "rev-vdW-DF2_zero_point_change_on_adsorbing_eV": 0.1, "free_energy_of_adsorption_at_10_Pa_eV": {"rev-vdW-DF2": [-1.39, -1.13, -0.87], "r²SCAN+rVV10": [-1.67, -1.41, -1.15], "optB88-vdW": [-1.32, -1.06, -0.8], "RPBE": [-0.79, -0.53, -0.27]}, "log10_rate_constant_per_s": {"rev-vdW-DF2": [-10.6, -5.8, -2.4], "r²SCAN+rVV10": [-13.6, -8.3, -4.5], "optB88-vdW": [-9.9, -5.2, -1.9], "RPBE": [-4.2, -0.5, 2.1], "range": [9.4, 7.8, 6.6], "range_without_RPBE": [3.7, 3.1, 2.6]}}, "in_rev-vdW-DF2": {"bonded": "C to 1 Nb and 1 Si (×2)", "bonds_to_the_slab_Å": {"C1–Si(s)": [1.87], "C1–Nb(s)": [2.4], "C3–Si(s)": [1.88], "C3–Nb(s)": [2.37]}, "own_bonds_Å": {"C1–H2": 1.1, "C1–C3": 1.42, "C3–H4": 1.1}, "bader_charge_e": -1.63, "bader_charges_e": {"C1": -0.87, "H2": 0.06, "C3": -0.87, "H4": 0.06}, "work_function_eV": {"clean": 4.98, "with_it": 4.76}, "d_band_centre_of_the_bonded_atoms_when_clean_eV": 0.64, "largest_move_of_a_slab_atom_Å": 0.58, "wavenumbers_cm-1": "243 332 367 481 621 650 828 1047 1191 1203 3005 3030", "poses_and_their_eV_above_it_on_the_structures_mesh": [["C to 1 Nb and 1 Si (×2)", 0.0], ["C to 1 Nb and 1 Si; C to 2 Nb", 0.12], ["C to 1 Nb and 1 Si; C to 2 Nb and 1 Si", 0.15]], "structure_Å": "C1 0.00 0.00 1.23; H2 0.65 0.36 2.04; C3 -1.37 0.37 1.26; H4 -1.68 1.02 2.08; Nb(s) -0.49 1.20 -0.78; Si(s) 0.72 -1.07 -0.12; Si(s) -2.74 -0.15 0.07"}, "run_times": ["a search for a fragment's poses with the learned potential PET-MAD (91 atoms): 247 s on 16 vCPUs (Intel Xeon).", "relaxations with a learned potential, and not DFT (91 atoms): 13 s on one shared H100.", "rev-vdW-DF2 relaxation of a slab, 5 runs (87 to 91 atoms): 33 to 430 s each on 16 vCPUs (AMD EPYC, Intel Xeon).", "rev-vdW-DF2 single point on a slab, with a search for lower electronic states, 3 runs (87 to 91 atoms): 16 to 323 s each on 16 vCPUs (AMD EPYC, Intel Xeon).", "r²SCAN+rVV10 single point on a slab, with a search for lower electronic states, 2 runs (87 to 91 atoms): 126 to 313 s each on 16 vCPUs (AMD EPYC, Intel Xeon).", "optB88-vdW single point on a slab, with a search for lower electronic states, 2 runs (87 to 91 atoms): 36 to 68 s each on 16 vCPUs (AMD EPYC, Intel Xeon).", "RPBE single point on a slab, with a search for lower electronic states, 2 runs (87 to 91 atoms): 31 to 38 s each on 16 vCPUs (AMD EPYC).", "rev-vdW-DF2 force constants of an adsorbate by finite differences in the DFT code (91 atoms): 311 s on 16 vCPUs (AMD EPYC)."]}